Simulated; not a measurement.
{"molecule": "LuF2", "what": "How lutetium difluoride ionises, takes up an electron and breaks into ions, in the gas", "formula": "F2Lu", "about": "Each species is calculated as one molecule in vacuum, in its lowest form found. Molecules are chosen to fill series, and some have never been made.", "series": ["The ions of MF2, in the gas", "The ions of LuX2, in the gas", "The ions of LuFₙ, in the gas", "Ions by the loss of F from MF2, in the gas", "Ions by the loss of X from LuX2, in the gas", "Ions by the loss of F from LuFₙ, in the gas"], "method": {"program": "PySCF 2.15.1, with density fitting. Our own code converges most of its orbitals, by direct minimisation, moves the atoms, and does some of its sums in a faster order.", "structures": "Relaxed in ωB97X-D3(BJ) and def2-TZVP (def2-SVP on C and H past 12 atoms), with core potentials beyond Kr, and with diffuse s and p functions for an anion. Differences of its forces gave the harmonic vibrations. Hirshfeld's charges and spins rest on spherical, spin-restricted Hartree–Fock atoms in their ground configurations, with fractional fillings.", "search": "A neutral's shapes, conformers and spins were searched with the learned potential OrbMol-v2, and then with DFT. Each ion was relaxed in its likely spins, first in def2-SVP, from the neutral's structure, from forms that the potential proposed and, with up to 8 atoms, from stretched and bent ones. It's the lowest form that any start reached, even if its bonds changed. Other isomers weren't searched for, and may lie lower.", "energies": "Differences of single points on those structures, with all electrons and scalar relativity (X2C), in x2c-TZVPPall with diffuse s, p and d functions (on H, x2c-TZVPall with a diffuse s). Each electronic state is the lowest found in ωB97X-D3(BJ), and the other methods start from it. Open shells are unrestricted, and so is a singlet where that was found to lower it. The main method is ωB97M-V, whose VV10 term is added after convergence, and B2GP-PLYP is a double hybrid. Each species has the spin that is lowest in ωB97M-V, unless all three other functionals put another lower. PBE0, and r²SCAN more so, tend to spread a hole or an extra electron too widely, which makes such ions too stable. An anion counts only if it holds its electron, in ωB97M-V and at its own structure, since the energy of one that doesn't depends on the basis.", "CCSD(T)": "On BHandHLYP's determinant of the same state, in x2c-QZVPPall with diffuse s to f functions (on H, x2c-TZVPPall with diffuse s and p). The empty orbitals are cut to the natural ones with fillings over about 10⁻⁴, and MP2 adds the rest. The valence is correlated, with the outer core of groups 1 to 12 and the filled d shell of groups 13 and 14. It isn't extrapolated to a complete basis.", "shared_terms": "Every method's value includes the same spin–orbit shift, from two-component X2C with Boettger's screening, in a split-valence basis, with 30% exact and 70% non-collinear Slater exchange, whose spin part is scaled where a transition metal's spin would otherwise change. In tests that scaling itself lowered a state by up to 0.14 eV (2% of an ionisation energy), and which states had it isn't recorded. The shift can also miss much of a degenerate level's lowering, which matters most in small radicals of heavy metals. Adiabatic values and thresholds are for 0 K, with the same unscaled zero-point energies. Vertical ones have none. An affinity is positive where the anion lies below the neutral.", "neutrals_whose_search_was_refined_in_PBE0-D3(BJ)_in_dft": ["LuF2"]}, "checks_against_measurements": ["On 24 measured vertical ionisation energies of transition metals' compounds (d⁰ and d¹⁰ halides and oxides, metallocenes and two carbonyls), ωB97M-V is off by a mean of 0.22 eV (2.3%), which passes the limit of 5% that was set beforehand, as do its trends. It had no case like this one, so this counts as unchecked.", "On 23 measured adiabatic ionisation energies of transition metals' compounds (small oxides, carbonyls, Cp compounds and three monofluorides), ωB97M-V is off by a mean of 0.22 eV (2.9%), which passes the limit of 5% that was set beforehand, as do its trends. It had no case like this one, so this counts as unchecked.", "On 36 measured adiabatic electron affinities of transition metals' compounds (mostly oxides and carbonyls, with only two halides), ωB97M-V is off by a mean of 0.20 eV (9.8%), which passes the limit of 12% that was set beforehand, as do its trends. It had no case like this one, so this counts as unchecked.", "On 14 measured vertical detachment energies (two thirds of them of metal halides' closed-shell anions), ωB97M-V is off by a mean of 0.13 eV (2.7%), but that is too few to judge. It gave no value for 1 more. Its mean signed error is -2.0%, and its largest is 0.22 eV. Its differences between related molecules are 17% off, and 5 of the 5 that are clearly not zero have the right sign. The other methods' mean errors are PBE0-D3(BJ) 11.1% on 14, r²SCAN-D4 15.0% on 14, B2GP-PLYP-D3(BJ) 5.4% on 14, CCSD(T) 1.2% on 14.", "On 16 measured thresholds of dissociative ionisation (of halomethanes, three hydrides and three carbonyls), ωB97M-V is off by a mean of 0.25 eV (2.1%), which passes the limit of 3% that was set beforehand, as do its trends. It had no case like this one, so this counts as unchecked.", "Vertical affinities and the other thresholds have no check of their own."], "check_of_the_search": "120 of these molecules, of up to 25 atoms, were drawn at random and calculated again from other starts, with twice the search. Of 63 main-group ones, 59 kept their ionisation energies and adiabatic affinity within 0.05 eV (about 0.5% of an ionisation energy), and in 1 a value changed by over 0.2 eV or only one search found the ion. Of 57 with a transition metal, 54 kept their ionisation energies and adiabatic affinity within 0.05 eV (about 0.5% of an ionisation energy), and in none a value changed by over 0.2 eV or only one search found the ion.", "check_in_a_second_code": "Psi4 1.11 repeated ωB97M-V's single points for 56 small molecules drawn at random, from its own first guess and with no search for the electronic state. Of 99 adiabatic ionisation energies and affinities, 88 agree within 0.02 eV (about 0.2% of an ionisation energy, or 1% of an affinity), and 9 differ by over 0.1 eV. In 8 of those Psi4's total energies are the higher, as they would be if it stopped in a higher state. The median difference is 0.3 meV. ", "ionisation": {"vertical_ionisation_energy": {"eV": {"ωB97M-V": 7.02, "PBE0-D3(BJ)": 7.15, "r²SCAN-D4": 7.12, "B2GP-PLYP-D3(BJ)": 7.08, "CCSD(T)": 6.97}, "agreement": "They agree on its sign, and span 0.18 eV (3% of ωB97M-V's).", "of_which_eV": {"spin–orbit": 0.0}}, "adiabatic_ionisation_energy": {"eV": {"ωB97M-V": 6.94, "PBE0-D3(BJ)": 7.04, "r²SCAN-D4": 6.99, "B2GP-PLYP-D3(BJ)": 7.02, "CCSD(T)": 6.94}, "agreement": "They agree on its sign, and span 0.10 eV (1% of ωB97M-V's).", "of_which_eV": {"zero-point": 0.01, "spin–orbit": 0.0}}, "the_ion's_relaxation_from_the_neutral's_structure_in_ωB97M-V_eV": -0.09, "the_orbital_that_is_emptied_in_ωB97M-V": {"percent_on": {"Lu 6s": 74, "Lu 5d": 8, "beyond the free atoms' filled and partly filled shells": 15}, "rms_radius_Å": 1.9, "without_that_electron_it_is_a": "singlet"}}, "attachment": {"vertical_electron_affinity": {"eV": {"ωB97M-V": 1.4, "PBE0-D3(BJ)": 1.29, "r²SCAN-D4": 1.2, "B2GP-PLYP-D3(BJ)": 1.3, "CCSD(T)": 1.44}, "agreement": "They agree on its sign, and span 0.24 eV (17% of ωB97M-V's).", "of_which_eV": {"spin–orbit": 0.0}}, "adiabatic_electron_affinity": {"eV": {"ωB97M-V": 1.46, "PBE0-D3(BJ)": 1.32, "r²SCAN-D4": 1.22, "B2GP-PLYP-D3(BJ)": 1.36, "CCSD(T)": 1.53}, "agreement": "They agree on its sign, and span 0.31 eV (21% of ωB97M-V's).", "of_which_eV": {"zero-point": 0.01, "spin–orbit": 0.0}}, "anion's_vertical_detachment_energy": {"eV": {"ωB97M-V": 1.5, "PBE0-D3(BJ)": 1.39, "r²SCAN-D4": 1.29, "B2GP-PLYP-D3(BJ)": 1.4, "CCSD(T)": 1.55}, "agreement": "They agree on its sign, and span 0.26 eV (17% of ωB97M-V's).", "of_which_eV": {"spin–orbit": 0.0}}, "the_ion's_relaxation_from_the_neutral's_structure_in_ωB97M-V_eV": -0.06, "the_extra_electron's_orbital_in_the_relaxed_anion_in_ωB97M-V": {"percent_on": {"Lu 6s": 75, "Lu 5d": 6, "beyond the free atoms' filled and partly filled shells": 16}, "rms_radius_Å": 2.4, "without_that_electron_it_is_a": "doublet"}}, "breaking": {"a_threshold_is": "The least energy that an electron has to bring, for two parts at rest in their lowest forms. An ion can appear later than that, since no barrier or rate of breaking is calculated, and attachment happens only at the molecule's resonances, which aren't calculated either. A negative threshold means that the step gives out energy. To break a bond into neutrals or an ion pair, an electron usually has to excite the molecule first, which can take several eV more than the energy given. Only the breaks that are listed were calculated, and another, such as one within a ligand or the loss of H2 or HX, may need less.", "breaks": [{"parts": [{"species": "LuF", "name": "lutetium monofluoride", "spins": {"LuF": "singlet", "LuF⁺": "doublet"}, "in_ωB97M-V_eV": {"adiabatic ionisation energy": 7.28}, "notes": ["The lowest form found of LuF⁻ doesn't hold its electron in ωB97M-V."]}, {"species": "F", "name": "fluorine atom", "spins": {"F": "doublet", "F⁺": "triplet", "F⁻": "singlet"}, "in_ωB97M-V_eV": {"adiabatic ionisation energy": 17.43, "adiabatic electron affinity": 3.34}}], "thresholds": [{"bond dissociation energy at 0 K": "LuF2 → LuF + F", "eV": {"ωB97M-V": 5.64, "PBE0-D3(BJ)": 5.8, "r²SCAN-D4": 6.19, "B2GP-PLYP-D3(BJ)": 5.76, "CCSD(T)": 5.71}, "agreement": "They agree on its sign, and span 0.55 eV (10% of ωB97M-V's).", "of_which_eV": {"zero-point": -0.04, "spin–orbit": 0.01}}, {"dissociative ionisation": "e⁻ + LuF2 → LuF⁺ + F + 2 e⁻", "eV": {"ωB97M-V": 12.92, "PBE0-D3(BJ)": 12.84, "r²SCAN-D4": 13.08, "B2GP-PLYP-D3(BJ)": 12.84, "CCSD(T)": 12.84}, "agreement": "They agree on its sign, and span 0.24 eV (2% of ωB97M-V's).", "of_which_eV": {"zero-point": -0.04, "spin–orbit": 0.01}, "dissociation_energy_of_LuF2⁺_into_these_in_ωB97M-V_eV": 5.98}, {"dissociative ionisation": "e⁻ + LuF2 → LuF + F⁺ + 2 e⁻", "eV": {"ωB97M-V": 23.07, "PBE0-D3(BJ)": 23.23, "r²SCAN-D4": 23.71, "B2GP-PLYP-D3(BJ)": 23.13, "CCSD(T)": 23.03}, "agreement": "They agree on its sign, and span 0.68 eV (3% of ωB97M-V's).", "of_which_eV": {"zero-point": -0.04, "spin–orbit": 0.01}, "dissociation_energy_of_LuF2⁺_into_these_in_ωB97M-V_eV": 16.13}, {"dissociative attachment": "e⁻ + LuF2 → LuF + F⁻", "eV": {"ωB97M-V": 2.31, "PBE0-D3(BJ)": 2.58, "r²SCAN-D4": 2.9, "B2GP-PLYP-D3(BJ)": 2.41, "CCSD(T)": 2.37}, "agreement": "They agree on its sign, and span 0.59 eV (26% of ωB97M-V's).", "of_which_eV": {"zero-point": -0.04, "spin–orbit": 0.02}, "dissociation_energy_of_LuF2⁻_into_these_in_ωB97M-V_eV": 3.77}, {"ion pair": "e⁻ + LuF2 → LuF⁺ + F⁻ + e⁻", "eV": {"ωB97M-V": 9.58, "PBE0-D3(BJ)": 9.62, "r²SCAN-D4": 9.8, "B2GP-PLYP-D3(BJ)": 9.48, "CCSD(T)": 9.5}, "agreement": "They agree on its sign, and span 0.32 eV (3% of ωB97M-V's).", "of_which_eV": {"zero-point": -0.04, "spin–orbit": 0.02}}]}], "notes": ["In ωB97M-V the lowest dissociative ionisation here is e⁻ + LuF2 → LuF⁺ + F + 2 e⁻, at 12.92 eV. It's the lowest in the other methods too."]}, "structures": [{"species": "LuF2", "spin": "doublet", "⟨S²⟩_in_ωB97M-V": 0.75, "in_ωB97X-D3(BJ)": {"parts": [{"part": "Lu", "count": 1, "Hirshfeld_charge_e": 0.72, "Hirshfeld_spin": 0.97}, {"part": "F", "count": 2, "distances_Å": {"Lu–F": 1.947}, "Hirshfeld_charge_e": -0.36, "Hirshfeld_spin": 0.01}], "angles_degrees": {"F–Lu–F": [118]}, "zero_point_energy_eV": 0.08, "harmonic_wavenumbers_cm⁻¹": "121 577 600", "atoms_Å": "Lu 0.000 0.000 0.000; F -1.820 -0.490 0.487; F 0.984 -1.192 -1.184"}}, {"species": "LuF2⁺", "spin": "singlet", "starts_relaxed": {"by the learned potential": 22, "by DFT": 7}, "in_ωB97X-D3(BJ)": {"parts": [{"part": "Lu", "count": 1, "Hirshfeld_charge_e": 1.55}, {"part": "F", "count": 2, "distances_Å": {"Lu–F": 1.885}, "Hirshfeld_charge_e": -0.28}], "angles_degrees": {"F–Lu–F": [112]}, "zero_point_energy_eV": 0.093, "harmonic_wavenumbers_cm⁻¹": "152 665 688", "atoms_Å": "Lu 0.000 0.000 0.000; F -1.702 -0.605 0.540; F 0.924 -1.290 -1.018"}}, {"species": "LuF2⁻", "spin": "singlet", "spins_relaxed": ["singlet", "triplet"], "starts_relaxed": {"by the learned potential": 36, "by DFT": 9}, "in_ωB97X-D3(BJ)": {"parts": [{"part": "Lu", "count": 1, "Hirshfeld_charge_e": -0.17}, {"part": "F", "count": 2, "distances_Å": {"Lu–F": 1.998}, "Hirshfeld_charge_e": -0.41}], "angles_degrees": {"F–Lu–F": [116]}, "zero_point_energy_eV": 0.069, "harmonic_wavenumbers_cm⁻¹": "102 499 518", "atoms_Å": "Lu 0.000 0.000 0.000; F -1.819 -0.599 0.571; F 1.033 -1.295 -1.118"}}], "run_times": ["ωB97X-D3(BJ) relaxations of a neutral species, with its vibrations, and its single points in four functionals and with spin–orbit coupling, and its ions at that structure, its Hartree–Fock orbitals and its dipole in small fields, in PySCF, 3 runs (1 to 3 atoms): 14 to 406 s each on 4 vCPUs (AMD EPYC).", "CCSD(T) in a quadruple-zeta basis, in PySCF, 3 runs (3 atoms): 65 to 168 s each on 8 vCPUs (AMD EPYC).", "search over the ions' shapes, conformers and spins, with the learned potential OrbMol-v2 (3 atoms): 18 s on 4 vCPUs (AMD EPYC).", "ωB97X-D3(BJ) relaxations of a cation, with its vibrations, and its single points in four functionals and with spin–orbit coupling, in PySCF, 3 runs (1 to 3 atoms): 10 to 218 s each on 4 vCPUs (AMD EPYC).", "ωB97X-D3(BJ) relaxations of an anion, with its vibrations, and its single points in four functionals and with spin–orbit coupling, in PySCF, 2 runs (1 to 3 atoms): 13 to 1,537 s each on 4 vCPUs (AMD EPYC, Intel Xeon).", "search over shapes, conformers and spins, with the learned potential OrbMol-v2 (2 atoms): 8 s on 4 vCPUs (AMD EPYC).", "CCSD(T) in a quadruple-zeta basis, in PySCF, 5 runs (1 to 2 atoms): 7 to 83 s each on 4 vCPUs (AMD EPYC).", "ωB97X-D3(BJ) relaxations of an anion, in PySCF (2 atoms): 257 s on 4 vCPUs (AMD EPYC)."]}